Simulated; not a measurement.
{"formula": "BiPO4", "space_group": "P3_121", "property": "Seebeck coefficient against doping and temperature", "of": {"carriers": "electrons"}, "method": {"name": "Boltzmann equation at a constant relaxation time, on HSE06's bands with spin–orbit coupling, as our own script fitted them to its levels and r²SCAN's", "program": "The DFT code and BoltzTraP2 26.3.1", "known_error": "In our only tests with gaps over 1 eV in r²SCAN, on three oxides and TiCoSb, whose gaps reach 2.2 eV, it fell short of all 14 measured coefficients, typically by a third."}, "notes": ["BoltzTraP2 interpolated the bands from 61 k-points that symmetry leaves distinct, and misses further points near the edges by about 3 meV.", "Each mass is that of one parabolic band with as many electrons and the same conductivity or Seebeck coefficient.", "The values without an axis are for grains of all orientations side by side.", "While one sign of carrier conducts, the coefficient depends on how the relaxation time changes with energy, and not on its length. The second set of values has scattering in proportion to the density of states, which in doped crystals missed measurements by more, nearly always falling short, and sometimes had the wrong sign.", "The highest power factor is sought among the dopings of 10¹⁷ to 10²¹ per cm³ that give the coefficient the carriers' own sign, and leave the Fermi level within 0.5 eV of the gap.", "Doping only moves the Fermi level in the static crystal's bands, which is crude at 10²¹ per cm³. Phonon drag and polarons are left out, and whether the crystal can be so doped or so heated isn't calculated.", "The remaining notes are on the crystal's structure and ground state.", "A real form can lie above another if it is made at high pressure or temperature. DFT can also misrank two forms, as r²SCAN puts rutile above anatase, and hcp Co above bcc.", "With spin–orbit coupling a gap in r²SCAN is usually too narrow, so it needn't be nearer the real one than the gap without."], "caution": "The crystal's structure or ground state is in some doubt; see the notes after the results.", "values": {"net_doping_per_cm3": [1e+18, 1e+19, 1e+20, 1e+21], "seebeck_coefficient_microvolt_per_K": {"300 K": [-637, -439, -244, -69], "600 K": [-707, -509, -311, -122], "900 K": [-747, -549, -351, -157]}, "seebeck_coefficient_with_scattering_by_density_of_states_microvolt_per_K": {"300 K": [-586, -388, -199, -46], "600 K": [-667, -469, -272, -83], "900 K": [-709, -510, -312, -117]}, "seebeck_coefficient_by_axis_microvolt_per_K": {"a": {"300 K": [-629, -431, -236, -56], "600 K": [-696, -497, -300, -109], "900 K": [-740, -541, -343, -152]}, "c": {"300 K": [-642, -444, -250, -76], "600 K": [-715, -516, -319, -129], "900 K": [-752, -553, -355, -159]}}, "conductivity_over_relaxation_time_1e18_per_ohm_m_s": {"300 K": [0.014, 0.14, 1.3, 10], "600 K": [0.01, 0.1, 1.0, 8.3], "900 K": [0.0078, 0.078, 0.76, 6.5]}, "conductivity_over_relaxation_time_by_axis_1e18_per_ohm_m_s": {"a": {"300 K": [0.0086, 0.086, 0.83, 5.9], "600 K": [0.006, 0.06, 0.58, 4.5], "900 K": [0.0043, 0.043, 0.42, 3.5]}, "c": {"300 K": [0.024, 0.23, 2.3, 19], "600 K": [0.019, 0.19, 1.9, 16], "900 K": [0.015, 0.15, 1.4, 13]}}, "fermi_level_above_the_conduction_band_bottom_eV": {"300 K": [-0.13, -0.07, -0.01, 0.1], "600 K": [-0.32, -0.2, -0.08, 0.07], "900 K": [-0.53, -0.35, -0.17, 0.03]}, "conductivity_mass_in_electron_masses": {"300 K": [2.1, 2.1, 2.1, 2.7], "600 K": [2.7, 2.7, 2.8, 3.4], "900 K": [3.6, 3.6, 3.7, 4.4]}, "seebeck_mass_in_electron_masses": {"300 K": [3.0, 3.0, 3.0, 2.4], "600 K": [2.6, 2.6, 2.6, 2.3], "900 K": [2.4, 2.4, 2.4, 2.2]}, "highest_power_factor_over_relaxation_time_1e10_W_per_m_K2_s": {"300 K": 9.2, "600 K": 14, "900 K": 17}, "doping_at_that_power_factor_per_cm3": {"300 K": 3e+20, "600 K": 5e+20, "900 K": 7e+20}, "seebeck_coefficient_at_that_power_factor_microvolt_per_K": {"300 K": -167, "600 K": -182, "900 K": -188}, "gap_of_these_bands_eV": 4.94}, "structure": {"cell": {"a": 7.004, "c": 6.473}, "sites": [["Bi", "3a", 0.4847, 0, "1/3"], ["P", "3b", 0.4388, 0, "5/6"], ["O", "6c", 0.1231, 0.6237, 0.3268], ["O", "6c", 0.158, 0.3931, 0.0382]], "relaxed_in": "r²SCAN", "starting_structure": "a calculated one from the Materials Project"}, "ground_state": {"method": "r²SCAN", "program": "dft", "energy_above_hull_meV_per_atom": 10, "magnetic_order": "none"}, "notes_on_the_results": {"notes": ["The bands are r²SCAN's, corrected by a fit to HSE06's own levels at 36 k-points. Near the edges the fit misses a point that is left out of it by about 7 meV, on average.", "The bands have a gap of 4.94 eV, against a gap of 4.10 eV in r²SCAN with spin–orbit coupling.", "Within 0.3 eV of their bottom, the conduction bands have minima at H (2 valleys) and at a point near k = (0.38, 0, 0.5) (6 valleys, in one spin–orbit branch, 0.19 eV higher). Here k is in the reciprocal axes of the conventional cell. Valleys with a barrier of under 15 meV between them count as one. Where the coupling parts the spins, a valley that is named for a point may lie beside it.", "The remaining notes are on the crystal's structure and ground state.", "The crystal lies 10 meV per atom above another structure of this formula, one from the Materials Project in space group P2_1/c.", "Without spin–orbit coupling, a wide gap in r²SCAN of an oxide of Bi is typically within about 10% of the measured edge of absorption."]}, "run_times": {"this_property": ["r²SCAN+SOC single point with band energies, 4 runs (18 atoms, 48 k-points): from 14 s (bands at 6 k-points) to 33 s (bands at 57 k-points) on 16 vCPUs (AMD EPYC), summing to 83 s.", "Gaussian-process model of a hybrid's correction to the bands, 3 runs: 1 s each on 4 vCPUs (AMD EPYC), summing to 3 s.", "HSE06+SOC single point with band energies, 2 runs (18 atoms, 18 k-points, light settings): 5.4 min (bands at 12 k-points) and 7.7 min (bands at 18 k-points) on 16 vCPUs (AMD EPYC).", "BoltzTraP2, band interpolation and Boltzmann transport (18 atoms, 24 bands, 61 irreducible k-points): 4 s on 4 vCPUs (AMD EPYC).", "BoltzTraP2, band interpolation and search for valleys (18 atoms, 24 bands, 61 irreducible k-points): 2 s on 4 vCPUs (AMD EPYC).", "Together these used 3.9 vCPU-hours."]}}